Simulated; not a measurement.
{"formula": "FrAuSe2", "space_group": "P4/mbm", "property": "Mössbauer parameters", "of": {"nucleus": "197Au"}, "method": {"name": "r²SCAN+rVV10", "program": "dft", "known_error": "Those of linear gold(I) were 11 to 38% too small, and those of square-planar gold(III) up to 1.9 mm/s off, most of all where the measured one is near zero."}, "notes": ["Spin–orbit coupling is left out, which can move the gradients at and beside Au. In our tests it moved some heavy elements' by next to nothing, and Bi's in Bi₂Se₃ by over half.", "The remaining notes are on the crystal's structure and ground state.", "Nearly all the compounds of Fr from which the hull is built are copies of like elements' compounds, so a missing competing phase is likelier than usual."], "caution": "The crystal's structure or ground state is in some doubt; see the notes after the results.", "values": {"sites": {"Au": {"isomer_shift_mm_per_s": null, "quadrupole_splitting_mm_per_s": 2.19, "Vzz_1e21_V_per_m2": 19.7, "asymmetry": 0.53, "Vzz_axis": "at right angles to c"}}}, "structure": {"cell": {"a": 8.35, "c": 3.773}, "sites": [["Fr", "2a", 0, 0, 0], ["Au", "2d", 0, 0.5, 0], ["Se", "4h", 0.1381, 0.6381, 0.5]], "relaxed_in": "r²SCAN+rVV10", "starting_structure": "a guess, made by putting other elements into another crystal's structure, with its cell estimated from like compounds, by learned potentials and a fit to DFT's volumes"}, "ground_state": {"method": "r²SCAN+rVV10", "program": "dft", "energy_above_hull_meV_per_atom": 0, "magnetic_order": "none"}, "notes_on_the_results": {"notes": ["The parameters are for atoms at rest. Velocities are for the γ ray of 77.3 keV. The splitting has the sign of eQVzz, for the ground level's tabulated quadrupole moment Q of +547 mb (Stone, IAEA, INDC(NDS)-0833, 2021).", "At Au the isomer shift comes out as +2.16 mm/s.", "By Löwdin's projections in the DFT code, Au's d orbitals hold 9.46 electrons, and dxy + dx²−y² − (dxz + dyz)/2 − dz² is −0.40, with z along the axis of Vzz. These counts move charge from anions to cations, so they compare only between sites with like neighbours, and to about 0.03 electron. A positive imbalance makes Vzz more positive, but uneven p orbitals, which aren't counted, often outweigh it.", "The isomer shift is against a source in Pt, from the density at the nucleus by a straight line that is fitted to the measured shifts of 12 sites. It misses those by nearly a fifth of their range, so the shift isn't given as a value.", "The remaining notes are on the crystal's structure and ground state.", "At its size, the gap in r²SCAN+rVV10 is typically 20 to 40% too narrow, by our tests, and can be under half the real one."]}, "run_times": {"this_property": ["r²SCAN+rVV10 single point with electric field gradients (8 atoms, 160 k-points): 12 s on 4 vCPUs (Intel Xeon).", "r²SCAN+rVV10 single point (8 atoms, 160 k-points): 39 s on 4 vCPUs (Intel Xeon).", "Together these used 3.4 vCPU-minutes."]}}